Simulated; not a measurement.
{"formula": "Ta3SIBr6", "space_group": "P3m1", "property": "spin–orbit splittings at the band edges", "method": {"name": "r²SCAN with spin–orbit coupling", "program": "our DFT code", "known_error": "In our tests on 11 semiconductors with no atom heavier than tellurium, r²SCAN's split-off energies were typically 5% under the measured ones (in Carrier and Wei, arXiv:cond-mat/0403409), while its gaps are usually too narrow, and its spin splittings have had only one test against measurement (Sakano et al., arXiv:1205.3005)."}, "notes": ["The bands, and so the gap, were made self-consistent with spin–orbit coupling, with no atom moved.", "Coordinates of k are in the reciprocal axes of the conventional cell."], "caution": "The crystal's structure or ground state is in some doubt; see the notes after the results.", "structure": {"cell": {"a": 7.173, "c": 6.367}, "sites": [["Ta", "3d", 0.1323, 0.8677, 0], ["S", "1a", 0, 0, 0.2753], ["I", "1b", "1/3", "2/3", 0.7512], ["Br", "3d", 0.5016, 0.4984, 0.2201], ["Br", "3d", 0.8322, 0.1678, 0.7352]], "relaxed_in": "r²SCAN+rVV10", "starting_structure": "a calculated one, made by putting other elements into a structure from the Materials Project or the Crystallography Open Database and relaxing it with the learned potential PET-OMat"}, "values": {"r²SCAN_gap_without_the_coupling_eV": 1.0, "r²SCAN_gap_with_the_coupling_eV": 1.0, "valence_top_at": "near k = (0.38, 0, 0.11)", "conduction_bottom_at": "near k = (0.42, 0, 0)", "valence_spin_splitting_meV": 24, "valence_spin_splitting_coefficient_α_eV_Å": 0.08, "conduction_spin_splitting_meV": 19, "conduction_spin_splitting_coefficient_α_eV_Å": 0.12}, "ground_state": {"method": "r²SCAN+rVV10", "program": "our DFT code", "energy_above_hull_meV_per_atom": 3, "magnetic_order": "none"}, "repeats": [{"of": "a study of the band edges with spin–orbit coupling", "report": ["VASP calculated the crystal again in r²SCAN with spin–orbit coupling, self-consistently and with no atom moved. VASP's levels were taken at the k-points of our DFT code's edges. The bands without the coupling are our DFT code's, and so is the finding of which levels have opposed spins.", "Band gap with the coupling: 0.99 eV, indirect, from a point near k = (0.38, 0, 0.11) to a point near k = (0.42, 0, 0). At the conduction edge's k-point the direct gap is only 7.7 meV wider. Here k is in the reciprocal axes of the conventional cell.", "Without the coupling, neither edge is a threefold level that lies clear of the other bands, so no split-off energy is given.", "Spins at the valence edge: the band's two branches lie 24 meV apart. The edge lies 0.166 Å⁻¹ from M, where time reversal makes them meet, and 9.5 meV higher than the band there. Near M they part by 2αk, with a linear coefficient α of 0.08 eV Å roughly along [3 1 −3], 0.06 roughly along [1 3 0], and next to nothing at right angles to both.", "Spins at the conduction edge: the band's two branches lie 18 meV apart. The edge lies 0.084 Å⁻¹ from M, where time reversal makes them meet, and 4.1 meV lower than the band there. Near M they part by 2αk, with a linear coefficient α of 0.11 eV Å roughly along [3 2 1] and next to nothing across it."]}], "notes_on_the_results": {"notes": ["Without the coupling, neither edge is a threefold level that lies clear of the other bands, so no split-off energy is given.", "Spins at the valence edge: the band's two branches lie 24 meV apart. The edge lies 0.166 Å⁻¹ from M, where time reversal makes them meet, and 9.5 meV higher than the band there. Near M they part by 2αk, with a linear coefficient α of 0.08 eV Å along [2 1 −2], 0.07 along [0 1 0], and next to nothing at right angles to both. The spins turn the opposite way to k as k goes round the point, in Dresselhaus's pattern. Their component along any one axis makes up at most 60% of their squared length, with each direction of k weighted by its splitting squared. The points that are equivalent to it, or nearly, have other axes, and over them all the share is 38%. Rashba's pattern makes up 7% of the spins' squared length, with the same weights.", "Spins at the conduction edge: the band's two branches lie 19 meV apart. The edge lies 0.084 Å⁻¹ from M, where time reversal makes them meet, and 4.1 meV lower than the band there. Near M they part by 2αk, with a linear coefficient α of 0.12 eV Å roughly along [3 1 1] and next to nothing across it. The spins keep mostly to one axis, along [0 1 0]. Their component along it makes up 96% of their squared length, with each direction of k weighted by its splitting squared. The points that are equivalent to it, or nearly, have other axes, and over them all the share is 49%. Rashba's pattern makes up 67% of the spins' squared length, with the same weights.", "The remaining notes are on the crystal's structure and ground state.", "At its size, the gap in r²SCAN+rVV10 is typically 20 to 40% too narrow, by our tests, and can be under half the real one."]}, "run_times": {"this_property": ["Our DFT code, r²SCAN single point, 2 runs (11 atoms): 22 s (162 k-points) and 27 s (48 k-points) on 4 vCPUs (Intel Xeon).", "Our DFT code, r²SCAN single point with band energies, 2 runs (11 atoms, 48 k-points): 18 s (bands at 9 k-points) and 30 s (bands at 40 k-points) on 4 vCPUs (Intel Xeon).", "Our DFT code, r²SCAN+SOC single point with band energies (11 atoms, 48 k-points, with a search for the band edges over many further k-points): 53 s on 16 vCPUs (Intel Xeon).", "Together these used 21 vCPU-minutes."]}}